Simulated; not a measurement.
{"formula": "Ta2MoFe", "space_group": "P4/mmm", "property": "magnetic ground state among collinear orders", "method": {"name": "r²SCAN", "program": "dft", "known_error": "On metals of V to Ni other than oxides and halides in our tests, it told rightly whether a magnet has a net moment or is an antiferromagnet in 82 of 96, made strong magnets' net moments 14% too large on average, and gave moments to 13 of 22 that have no magnetic order. Its competing phases and elements may have used any of our builds. Put on one zero, their energies agreed within 0.13 meV per atom in nine of ten, but about one magnetic run in fifty ended in another state."}, "notes": ["The moments are spins alone, and a site's is that within a sphere whose radius is about 0.4 of its atom's shortest bond.", "The values with spin–orbit coupling rest on a further run, with no atom moved and the spins started along c. All the others leave it out.", "r²SCAN puts the magnetic metals Cr, Fe and Co too low in energy beside many of their compounds, so one that has been made can seem unstable, most of all where that element is among its competing phases.", "Plain r²SCAN's moments in the antiferromagnetic metals that we tested were about right where the measured ones are large, but 1 to 2 μB too high where those are about 2 μB or less. Plain r²SCAN also gives moments, small or large, to many metals that have no magnetic order."], "caution": "Some of these results are doubtful; see the notes after them.", "structure": {"cell": {"a": 4.429, "c": 3.163}, "sites": [["Ta", "2e", 0, 0.5, 0.5], ["Mo", "1a", 0, 0, 0], ["Fe", "1c", 0.5, 0.5, 0]], "relaxed_in": "r²SCAN", "starting_structure": "a calculated one from the Alexandria database"}, "values": {"magnetic_order": "antiferromagnetic", "kind_of_order_is_decided_in_this_method": true, "net_moment_μB_per_formula_unit": 0.0, "site_moments_μB": {"Fe": [1.48, -1.48]}, "with_spin_orbit": {"sizes_of_spin_moments_μB": {"Fe": 1.5}}, "without_it_on_the_same_k_points": {"sizes_of_spin_moments_μB": {"Fe": 1.49}}, "list_of_orders": [{"order": "the ground state's order (spins opposed in none of the Fe–Fe pairs at 3.18 Å and all at 4.43 Å)", "energy_meV_per_magnetic_atom": -3.3}, {"order": "parallel spins (1.9 μB on Fe)", "energy_meV_per_magnetic_atom": 0}, {"order": "spins opposed in none of the Fe–Fe pairs at 3.18 Å and 3/4 at 4.43 Å", "energy_meV_per_magnetic_atom": 18.2}, {"order": "spins opposed in none of the Fe–Fe pairs at 3.18 Å and half at 4.43 Å", "energy_meV_per_magnetic_atom": 32}, {"order": "spins opposed in all of the Fe–Fe pairs at 3.18 Å and none at 4.43 Å", "energy_meV_per_magnetic_atom": 46}]}, "ground_state": {"method": "r²SCAN", "program": "dft", "energy_above_hull_meV_per_atom": 55}, "notes_on_the_results": {"notes": ["By their coarse meshes of k-points, the list's energies can be several meV off.", "Spins are parallel out to 3.16 Å, and opposed in all of the Fe–Fe pairs at 4.43 Å and in all at 5.44 Å. The spins form alternating (110) layers, 3.1 Å apart.", "This is the lowest state found from 15 collinear starts. The list's distances and energies, per Fe, are from rougher runs with fewer k-points, on the structure relaxed from parallel spins. With the two compared states relaxed and with the full k-points, this state lies 7.2 meV per Fe below parallel spins. The list leaves out further states, from +39 up."]}}